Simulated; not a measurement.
{"formula": "Ag2Au3", "space_group": "P4/m", "property": "electric field gradients and quadrupole couplings", "method": {"name": "r²SCAN", "program": "dft", "known_error": "These runs use's own PAW data, which differ from the ground state's."}, "notes": ["The gradients are for atoms at rest. Vzz is the tensor's principal value of largest size. A coupling is the size of eQVzz/h, for the isotope's tabulated quadrupole moment Q (Stone, IAEA, INDC(NDS)-0833, 2021). A site's number counts its element's sites in the structure's order.", "Spin–orbit coupling is left out, which can move the gradients at and beside Au. In our tests it moved some heavy elements' by next to nothing, and Bi's in Bi₂Se₃ by over half."], "caution": "Some of these results are doubtful; see the notes after them.", "values": {"sites": {"Ag": {"Vzz_1e21_V_per_m2": -1.87, "asymmetry": 0.69}, "Au1": {"Vzz_1e21_V_per_m2": -3.77, "asymmetry": 0.0, "Vzz_axis": "along c", "isotope": "197Au", "quadrupole_coupling_size_MHz": 49.9, "highest_NQR_line_MHz": 25.0}, "Au2": {"Vzz_1e21_V_per_m2": 6.11, "asymmetry": 0.0, "Vzz_axis": "along c", "isotope": "197Au", "quadrupole_coupling_size_MHz": 80.9, "highest_NQR_line_MHz": 40.4}, "Au3": {"Vzz_1e21_V_per_m2": 4.33, "asymmetry": 0.64, "Vzz_axis": "along c", "isotope": "197Au", "quadrupole_coupling_size_MHz": 57.2, "highest_NQR_line_MHz": 30.5}}}, "structure": {"cell": {"a": 6.458, "c": 4.169}, "sites": [["Ag", "4j", 0.2002, 0.4002, 0], ["Au", "1a", 0, 0, 0], ["Au", "1d", 0.5, 0.5, 0.5], ["Au", "4k", 0.1006, 0.699, 0.5]], "relaxed_in": "r²SCAN", "starting_structure": "a calculated one from the Alexandria database"}, "ground_state": {"method": "r²SCAN", "program": "dft", "energy_above_hull_meV_per_atom": 0, "magnetic_order": "none"}, "notes_on_the_results": {"notes": ["By Löwdin's projections in the DFT code, Au1's d orbitals hold 9.80 electrons, and dxy + dx²−y² − (dxz + dyz)/2 − dz² is +0.01, with z along the axis of Vzz; Au2's d orbitals hold 9.79 electrons, and dxy + dx²−y² − (dxz + dyz)/2 − dz² is −0.02, with z along the axis of Vzz; Au3's d orbitals hold 9.79 electrons, and dxy + dx²−y² − (dxz + dyz)/2 − dz² is −0.01, with z along the axis of Vzz. These counts move charge from anions to cations, so they compare only between sites with like neighbours, and to about 0.03 electron. A positive imbalance makes Vzz more positive, but uneven p orbitals, which aren't counted, often outweigh it.", "The gradient at Au1, Au2 and Au3 is less sure than the known error says. Those of linear gold(I) were 11 to 38% too small, and those of square-planar gold(III) up to 1.9 mm/s off, most of all where the measured one is near zero.", "At Ag, a coarser mesh of k-points may change the gradient by up to a quarter, or by 0.04 × 10²¹ V/m² where it is small."]}, "run_times": {"this_property": ["r²SCAN single point with electric field gradients (10 atoms, 2,268 k-points): 24 s on 16 vCPUs (Intel Xeon).", "r²SCAN single point with electric field gradients on a coarser k-mesh as a check (10 atoms, 1,078 k-points): 80 s on 4 vCPUs (Intel Xeon).", "r²SCAN single point (10 atoms, 504 k-points): 80 s on 4 vCPUs (Intel Xeon).", "Together these used 17 vCPU-minutes."]}}